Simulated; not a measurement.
{"formula": "Li6VCl8", "space_group": "Fm-3m", "property": "orbital make-up of the electronic states", "method": {"name": "r²SCAN+U (U = 1 eV on V), with Löwdin's projections of the states", "program": "our DFT code", "known_error": "In our tests on eleven compounds of Cr to Ni, VASP's U, which acts on other orbitals than our DFT code's, gave the d states 1 to 9 points more of the valence edge, in one made the lowest empty state another band's, and moved the d states' centre up by up to 0.4 eV and the anion's p down by up to 0.6 in the five where those were compared, while another choice of orbitals often changes a share by 10 to 60% of itself."}, "notes": ["Our DFT code projects the states on free atoms' orbitals, made orthogonal by Löwdin's method, and our own script averages over energy, so counts and shares are approximate.", "A shell's centre is the mean energy of the middle 80% of its filled states, over all its element's atoms, and its marks are the means around their 10% and 90% points. Its count includes its share of the bonds, so a formally empty shell has one too.", "Energies are from the valence-band top, and states are counted down to −17 eV. A shell may have gaps between its marks, so its centre is a mean and needn't be a level. Weight in a distant band can pull a mark far out, and the centre too.", "The U lowers the filled states of the shell that it acts on and raises the empty ones, so these figures depend on its size.", "The shares of the highest filled and the lowest empty state are means over any states that are degenerate with them. Those within 0.3 eV can differ, since a flatter band nearby can outweigh that state.", "The rest of the states lies in shells that aren't named, such as most elements' outer s, or in no orbital, as between the atoms. Most metals' empty p shells aren't projected on, so their neighbours' counts and shares take in part of that weight.", "The remaining notes are on the crystal's structure and ground state.", "In our tests on five chlorides and bromides, the gap in r²SCAN with a U was up to 1.5 eV too narrow.", "r²SCAN+U can choose the wrong magnetic order, or give one to a crystal that really has none."], "values": {"filled_shells": {"V 3d": {"electrons_per_atom": 3.7, "centre_eV": -0.84, "lower_mark_eV": -4.4, "upper_mark_eV": -0.1}, "Cl 3p": {"electrons_per_atom": 5.7, "centre_eV": -3.69, "lower_mark_eV": -5.0, "upper_mark_eV": -2.7}}, "shares_within_0.3_eV_of_the_valence_band_top_percent": {"V 3d": 88, "Cl 3p": 10, "the rest": 1}, "shares_within_0.3_eV_of_the_conduction_band_bottom_percent": {"V 3d": 81, "Cl 3p": 13, "the rest": 6}, "shares_of_the_highest_filled_state_percent": {"V 3d": 87, "Cl 3p": 12, "the rest": 1}, "shares_of_the_lowest_empty_state_percent": {"V 3d": 80, "Cl 3p": 11, "the rest": 9}}, "structure": {"cell": {"a": 10.26}, "sites": [["Li", "24d", 0, 0.25, 0.25], ["V", "4a", 0, 0, 0], ["Cl", "8c", 0.25, 0.25, 0.25], ["Cl", "24e", 0.2429, 0, 0]], "relaxed_in": "r²SCAN+U (U = 1 eV on V)", "starting_structure": "a measured one from the Crystallography Open Database"}, "ground_state": {"method": "r²SCAN+U", "program": "our DFT code", "energy_above_hull_meV_per_atom": 0, "magnetic_order": "antiferromagnetic"}, "notes_on_the_results": {"notes": ["The remaining notes are on the crystal's structure and ground state.", "The spins lie 7.3 Å or more apart and hardly couple, so they would be paramagnetic at all but the lowest temperatures."]}, "run_times": {"this_property": ["Our DFT code, r²SCAN+U single point with density of states (30 atoms, 48 k-points, 384-point k-mesh for the density of states, spin-polarised): 77 s on 16 vCPUs (AMD EPYC)."]}}